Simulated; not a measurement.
{"formula": "Sr2Mg2Al15", "space_group": "R-3m", "property": "relaxed structure and formation energy", "method": {"name": "r²SCAN", "program": "dft", "known_error": "On alloys and other crystals with few anions or none in our tests, it missed measured formation enthalpies by 0.05 eV per atom and volumes by 1.5% on average. Its competing phases and elements may have used one too. Put on one zero, their energies agreed within 0.13 meV per atom in nine of ten, but about one magnetic run in fifty ended in another state."}, "notes": ["A learned potential took the relaxation's first steps, and DFT finished it. No distortion of lower symmetry was looked for, except any that an order of spins or orbitals brings, so the crystal may be unstable against one.", "The hull is built from a list of measured and predicted phases of these elements, in the same method. Most of those were relaxed by a learned potential and then loosely by DFT, which in a few left the potential's cell as it was.", "The states at the Fermi level are averaged over about 0.1 eV.", "A label such as Al1 counts that element's sites, in the structure's order.", "The formation energy is relative to fcc Sr (ferromagnetic in r²SCAN, unlike the real metal; the moments lower that metal by about 8 meV per Sr atom), hcp Mg and fcc Al.", "Our list of phases has no other structure of this formula, so none was compared."], "values": {"formation_energy_eV_per_atom": -0.114, "energy_above_hull_meV_per_atom": 27, "cohesive_energy_eV_per_atom": 3.32, "band_gap_eV": 0.0, "states_at_fermi_level_per_eV_per_atom": 0.34, "unenhanced_sommerfeld_coefficient_mJ_per_K2_per_mol_of_atoms": 0.8, "density_g_per_cm3": 2.83, "volume_Å3_per_atom": 19.41, "magnetic_order": "none", "dimensions_of_bonding": 3, "is_polar": false, "nearest_neighbours_Å": {"Al–Al": 2.74, "Mg–Mg": 2.87, "Sr–Al": 3.36}, "neighbours": {"Sr": "18 Al at 3.36 to 3.73 Å and 1 Mg at 3.42 Å", "Mg": "1 Mg at 2.87 Å, 12 Al (3 at 2.90, 3 at 2.99 and 6 at 3.12 Å) and 1 Sr at 3.42 Å", "Al1": "8 Al (4 at 2.74 and 4 at 2.77 Å), 2 Mg at 2.90 Å and 2 Sr at 3.73 Å [icosahedron]", "Al2": "8 Al at 2.74 to 2.93 Å, 2 Mg at 3.12 Å and 2 Sr at 3.41 Å [distorted icosahedron]", "Al3": "8 Al at 2.76 to 2.93 Å, 1 Mg at 2.99 Å and 3 Sr (1 at 3.36, 1 at 3.61 and 1 at 3.62 Å) [distorted icosahedron]"}, "lowest_mixture_of_other_formulas": [{"formula": "SrAl4", "space_group": "I4/mmm", "share_of_atoms": 0.526, "formation_energy_eV_per_atom": -0.26, "structure_is_from": "the Materials Project"}, {"formula": "MgAl2", "space_group": "P6_3/mmc", "share_of_atoms": 0.316, "formation_energy_eV_per_atom": -0.012, "structure_is_from": "the Materials Project"}, {"formula": "Al", "share_of_atoms": 0.158}], "energy_above_that_mixture_meV_per_atom": 27}, "structure": {"cell": {"a": 9.546, "c": 14.017}, "sites": [["Sr", "6c", 0, 0, 0.3464], ["Mg", "6c", 0, 0, 0.1023], ["Al", "9d", 0.5, 0, 0.5], ["Al", "18f", 0.29, 0, 0], ["Al", "18h", 0.1655, 0.8345, 0.4859]], "relaxed_in": "r²SCAN", "before_relaxation": {"source": "a calculated one from the Alexandria database", "space_group": "R-3m", "cell": {"a": 9.598, "c": 14.149}, "sites": [["Sr", "6c", 0, 0, 0.3478], ["Mg", "6c", 0, 0, 0.1022], ["Al", "9d", 0.5, 0, 0.5], ["Al", "18f", 0.2902, 0, 0], ["Al", "18h", 0.1652, 0.8348, 0.4851]]}}, "notes_on_the_results": {"notes": ["The relaxed crystal is itself among the listed phases, one from Alexandria.", "No moments survive from a start with parallel spins."]}, "run_times": {"relaxation_and_ground_state": ["The learned potential PET-MAD, first guess at the structure, which DFT may not use (19 atoms): 15 s on 4 vCPUs (AMD EPYC).", "r²SCAN single point, 2 runs (19 atoms): 9 s (108 k-points, light settings) and 14 s (32 k-points, spin-polarised) on 4 vCPUs (AMD EPYC).", "r²SCAN single point, 2 runs (19 atoms): 9 s (7×7×7 k-mesh) and 9 s (108 k-points, spin-polarised, light settings) on 16 vCPUs (AMD EPYC).", "r²SCAN relaxation (19 atoms, 5×5×5 k-mesh, 5 steps): 6 s on 16 vCPUs (Intel Xeon).", "r²SCAN single point with band energies (19 atoms, 112 k-points, bands at 101 k-points): 11 s on 16 vCPUs (AMD EPYC).", "Together these used 12 vCPU-minutes."]}}